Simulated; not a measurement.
{"formula": "BaAl2Si2", "space_group": "I4/mmm", "property": "phonon-limited electrical resistivity", "method": {"name": "Harmonic phonons and their coupling to the electrons by linear response in r²SCAN, without spin–orbit coupling, and then the Boltzmann equation, whose result our own script scales to the converged plasma energy", "program": "dft", "known_error": "In our tests it gave 0.35 to 1.6 times the measured resistivities of 37 compounds, and typically 0.85 times."}, "notes": ["The mesh of phonons stands for a supercell 12 Å wide. The electrons' smearing of 0.4 eV, with which the phonons were calculated, can hide a weak charge-density wave. For the sums over the Fermi surface, the phonons and their coupling were interpolated onto a much denser mesh.", "The resistivity that is given without an axis is the inverse of the conductivity's mean over directions, the mean free path is a mean too, and the plasma energy a root mean square.", "In our tests on 20 superconductors, λ in r²SCAN was typically 1.5 times the value inferred from experiment.", "The remaining notes are on the crystal's structure and ground state.", "A real form can lie above another if it is made at high pressure or temperature. DFT can also misrank two forms, as r²SCAN puts rutile above anatase, and hcp Co above bcc."], "caution": "Some of these results are doubtful; see the notes after them.", "values": {"resistivity_300K_microohm_cm": 35, "resistivity_by_axis_300K_microohm_cm": {"a": 32, "c": 40}, "resistivity_rise_300K_percent_per_K": 0.38, "resistivity_77K_microohm_cm": 5.2, "resistivity_of_8nm_wire_along_best_of_three_axes_300K_microohm_cm": 66, "current_weighted_mean_free_path_300K_nm": 12, "drude_lifetime_300K_fs": 16, "electronic_thermal_conductivity_by_wiedemann_franz_300K_W_per_m_K": 21, "plasma_energy_eV": 2.9, "plasma_energy_by_axis_eV": {"a": 3.0, "c": 2.7}, "root_mean_square_fermi_speed_1e6_m_per_s": 0.64, "states_of_both_spins_at_fermi_level_per_eV_per_atom": 0.19, "electron_phonon_coupling_lambda": 0.25, "transport_electron_phonon_coupling": 0.27, "phonon_energy_below_which_half_of_the_transport_coupling_lies_meV": 16, "phonon_energy_below_which_half_of_the_resistivity_at_77K_lies_meV": 9.7}, "structure": {"cell": {"a": 4.15, "c": 13.359}, "sites": [["Ba", "2a", 0, 0, 0], ["Al", "4d", 0, 0.5, 0.25], ["Si", "4e", 0, 0, 0.3596]], "relaxed_in": "r²SCAN", "starting_structure": "a calculated one from the Materials Project"}, "ground_state": {"method": "r²SCAN", "program": "dft", "energy_above_hull_meV_per_atom": 12, "magnetic_order": "none"}, "notes_on_the_results": {"notes": ["In μΩ cm, the resistivity is 1207 times the transport coupling, λ_tr, over the square of the plasma energy in eV, times 0.93 for how fully 300 K excites the phonons, and times 0.98 for the rest: the current favours the states that scatter least, and the bands change within kT of the Fermi level. The rise with temperature and the value at 77 K are by Ziman's formula, which at 77 K lay 10 to 80% above the full Boltzmann equation in our tests.", "The wire is a square one along a, the best of three directions at right angles, whose walls scatter every electron diffusely. Wires in other directions may differ: in our two tests on cubic metals, they gave up to 7% more in NiAl, and about twice as much in ReO₃.", "The mean free path isn't scaled to the converged plasma energy, and its convergence with the mesh for the Fermi surface wasn't checked. With an eighth of the points on the mesh for the Fermi surface, the resistivity comes out within 1%, and the wire's differs by under 1%. The full mesh's density of states is within 3% of the converged one. The phonons' own mesh wasn't refined. At q = (0.5, 0, 0.5) in the reciprocal axes of the cell that is given, where a distortion would double the primitive cell, the phonons are merely interpolated, so an instability there could be missed.", "The remaining notes are on the crystal's structure and ground state.", "The crystal lies 12 meV per atom above another structure of this formula, a measured one (COD 4308097) in space group Pnma."]}, "run_times": {"this_property": ["r²SCAN single point, 2 runs (5 atoms): 5 s (72 k-points) and 9 s (800 k-points) on 4 vCPUs (AMD EPYC).", "r²SCAN relaxation, 2 runs (5 atoms): 12 s (400 k-points, 6 steps) and 13 s (800 k-points, 5 steps) on 4 vCPUs (AMD EPYC).", "r²SCAN DFPT electron–phonon coupling with its ground state, Boltzmann resistivity and Eliashberg equations (5 atoms, 432 k-points, 16-point q-mesh, 16,000-point fine k- and q-mesh): 42 min on 16 vCPUs (AMD EPYC).", "Together these used 11 vCPU-hours."]}}